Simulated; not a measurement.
{"formula": "CoSn", "space_group": "P6/mmm", "property": "vacancy", "of": {"defect": "Co vacancy", "charge": 0}, "method": {"name": "r²SCAN supercell, relaxed in a fixed cell", "program": "dft", "known_error": "In 25 pure metals the vacancy's energy was 0.3 eV from the measured one on average and up to 1.1 eV off; no alloy or metallic compound was checked, and of magnetic compounds only two oxides, whose O vacancies were 0.3 and 0.9 eV too high."}, "notes": ["It is in an antiferromagnetic supercell of 48 atoms that repeats every 10.0 Å.", "The values leave out spin–orbit coupling.", "The remaining notes are on the crystal's structure and ground state.", "r²SCAN puts the magnetic metals Cr, Fe and Co too low in energy beside many of their compounds, so one that has been made can seem unstable, most of all where that element is among its competing phases. r²SCAN puts grey tin, the reference for Sn, about 0.1 eV per atom too far below white tin, the metal (against the real difference in Mehl et al., arXiv:2010.07168). So a metal's formation energy can be about 0.1 eV too high for each Sn atom, as our fit to measured intermetallics also finds, with a wide scatter. That changes its energy above the hull only where elemental Sn is a competing phase.", "r²SCAN can give a metal moments that are too large, or that the real one lacks, and can choose the wrong order."], "caution": "Some of these results are doubtful; see the notes after them.", "structure": {"cell": {"a": 5.256, "c": 4.291}, "sites": [["Co", "3f", 0.5, 0, 0], ["Sn", "1a", 0, 0, 0], ["Sn", "2d", "1/3", "2/3", 0.5]], "relaxed_in": "r²SCAN", "starting_structure": "a calculated one from the Materials Project"}, "values": {"formation_energy_with_its_atom_put_in_its_element_eV": 0.28, "the_same_with_no_atom_moved_eV": 0.37, "element_as": "ferromagnetic fcc Co (space group Fm-3m, lower in r²SCAN than its usual form)", "change_of_net_moment_muB": 2.2}, "ground_state": {"method": "r²SCAN", "program": "dft", "energy_above_hull_meV_per_atom": 52, "magnetic_order": "antiferromagnetic"}, "notes_on_the_results": {"notes": ["A magnetic order or a slight distortion makes its Co atoms unlike, and this is the cheapest that was calculated.", "Relaxing moves the nearest atoms: 6 Sn by 0.05 Å inwards on average; 4 Co by 0.02 Å inwards on average.", "A learned potential (PET-OMat) gave DFT its first guesses, and found no other low minimum by pushing the atoms around this vacancy. Also relaxed: another Co, 0.15 eV higher (its largest move is Sn's 0.07 Å).", "The crystal lies above a mixture that has elemental Co, so Co's chemical potential in it may be above the element's, which would raise the energy by as much.", "The remaining notes are on the crystal's structure and ground state.", "Learned potentials relaxed some other structures of this formula and put them higher, and DFT didn't calculate them, so one may still be lower.", "A non-collinear magnetic order, of which none was calculated, is likely to be lower.", "In its magnetic order, a distortion strains the crystal by up to 1.7% and shifts atoms by up to 0.02 Å, which is averaged out in the structure that is given."]}, "run_times": {"this_property": ["The learned potential PET-OMat, relaxations of a supercell with a vacancy (47 atoms, 2 defect positions): 24 s on 16 vCPUs (Intel Xeon).", "r²SCAN relaxation in a fixed cell, 3 runs (3×3×3 k-mesh, spin-polarised, 4 steps): from 58 s to 94 s (both of those: 47 atoms) on 16 vCPUs (AMD EPYC), summing to 3.8 min.", "r²SCAN single point, 5 runs (spin-polarised): from 44 s (12 atoms, 864 k-points) to 6.1 min (47 atoms, 6×6×6 k-mesh) on 16 vCPUs (AMD EPYC), summing to 13 min.", "r²SCAN single point (12 atoms, 108 k-points, spin-polarised): 20 s on 4 vCPUs (AMD EPYC).", "Together these used 4.6 vCPU-hours.", "Its runs, timed or not, include those on the perfect crystal, but not any shared ones behind its element's energy."]}}